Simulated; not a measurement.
{"formula": "Ni12Zn3Ga", "space_group": "P4/mmm", "property": "orbital make-up of the electronic states", "method": {"name": "r²SCAN, with Löwdin's projections of the states", "program": "our DFT code", "known_error": "In our tests on 61 crystals, our DFT code and VASP agreed within 0.05 eV on a centre and 1 point on a share nine times in ten, but another choice of orbitals often changes a share by 10 to 60% of itself, and typically moves a centre by 0.1 eV, or by 0.3 for an early metal's d and 0.7 for a metal's p."}, "notes": ["Our DFT code projects the states on free atoms' orbitals, made orthogonal by Löwdin's method, and our own script averages over energy, so counts and shares are approximate.", "A shell's centre is the mean energy of the middle 80% of its filled states, over all its element's atoms, and its marks are the means around their 10% and 90% points. Its count includes its share of the bonds, so a formally empty shell has one too.", "In our tests against measurement (in arXiv:1505.05245 and arXiv:2007.11150), r²SCAN put the d states of Zn and Cd 1.6 to 3.2 eV too high.", "Energies are from the Fermi level, and states are counted down to −12 eV, or −17 for Zn 3d, Ga 4s and Ga 4p. A shell may have gaps between its marks, so its centre is a mean and needn't be a level. Weight in a distant band can pull a mark far out, and the centre too.", "Densities of states are of both spins, and are converged to about 5%, except beside narrow peaks and in dips. Those at the Fermi level are averaged over about 0.1 eV, so beside a steep edge they take in its tail.", "The rest of the states lies in shells that aren't named, such as most elements' outer s, or in no orbital, as between the atoms. Most metals' empty p shells aren't projected on, so their neighbours' counts and shares take in part of that weight.", "The remaining notes are on the crystal's structure and ground state.", "r²SCAN can give a metal moments that are too large, or that the real one lacks, and can choose the wrong order."], "structure": {"cell": {"a": 3.536, "c": 14.119}, "sites": [["Ni", "1a", 0, 0, 0], ["Ni", "1b", 0, 0, 0.5], ["Ni", "2g", 0, 0, 0.2499], ["Ni", "4i", 0, 0.5, 0.1248], ["Ni", "4i", 0, 0.5, 0.375], ["Zn", "1c", 0.5, 0.5, 0], ["Zn", "2h", 0.5, 0.5, 0.2496], ["Ga", "1d", 0.5, 0.5, 0.5]], "relaxed_in": "r²SCAN", "starting_structure": "a calculated one from the Alexandria database"}, "values": {"filled_shells": {"Ni 3d": {"electrons_per_atom": 8.9, "centre_eV": -1.89, "lower_mark_eV": -3.7, "upper_mark_eV": -0.6}, "Zn 3d": {"electrons_per_atom": 10.0, "centre_eV": -7.26, "lower_mark_eV": -7.5, "upper_mark_eV": -6.5}, "Ga 4s": {"electrons_per_atom": 1.3, "centre_eV": -7.56, "lower_mark_eV": -9.9, "upper_mark_eV": -2.5}, "Ga 4p": {"electrons_per_atom": 2.6, "centre_eV": -4.35, "lower_mark_eV": -7.5, "upper_mark_eV": -1.8}}, "states_at_the_fermi_level_per_eV_per_atom": 0.63, "mean_states_per_eV_per_atom_in_ranges_from_the_fermi_level": {"−1.5 to 0 eV": 2.03, "−0.3 to 0 eV": 0.72, "0 to 0.3 eV": 0.62, "0 to 1.5 eV": 0.44}, "shares_at_the_fermi_level_percent": {"Ni 3d": 78, "Ga 4p": 2, "Ga 4s": 1, "Zn 3d": 1, "the rest": 18}, "states_at_the_fermi_level_per_eV_per_atom_of_its_element": {"Ni 3d": 0.66, "Zn 3d": 0.024, "Ga 4s": 0.15, "Ga 4p": 0.15}}, "ground_state": {"method": "r²SCAN", "program": "our DFT code", "energy_above_hull_meV_per_atom": 18, "magnetic_order": "ferromagnetic"}, "notes_on_the_results": {"notes": ["Within 1.5 eV of the Fermi level the density of states, per eV and atom and averaged over about 0.1 eV, is highest (2.88) at −1.30 eV. It stays above half of that from −1.83 to −0.43 eV, which reaches beyond those 1.5 eV. Within 1.5 eV of the Fermi level it is lowest (0.25) at +1.25 eV."]}, "run_times": {"this_property": ["Our DFT code, r²SCAN single point with density of states (16 atoms, 300 k-points, 1,805-point k-mesh for the density of states, spin-polarised): 52 s on 16 vCPUs (AMD EPYC)."]}}